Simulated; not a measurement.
{"formula": "RbK3F4", "space_group": "Cmmm", "property": "relaxed structure and formation energy", "method": {"name": "r²SCAN", "program": "dft", "known_error": "On oxides and halides in our tests, it missed measured formation enthalpies by 0.07 eV per atom and volumes by 1% on average. Its competing phases and elements may have used any of our builds. Put on one zero, their energies agreed within 0.13 meV per atom in nine of ten, but about one magnetic run in fifty ended in another state."}, "notes": ["A learned potential took the relaxation's first steps, and DFT finished it. No distortion of lower symmetry was looked for, except any that an order of spins or orbitals brings, so the crystal may be unstable against one.", "The hull is built from a list of measured and predicted phases of these elements, in the same method. Most of those were relaxed by a learned potential and then loosely by DFT, which in a few left the potential's cell as it was.", "A label such as K1 counts that element's sites, in the structure's order.", "The formation energy is relative to bcc Rb, bcc K and F₂ molecules.", "Our list of phases has no other structure of this formula, so none was compared.", "The gap of a halide in r²SCAN is typically 25 to 35% too narrow, by our tests."], "values": {"formation_energy_eV_per_atom": -2.907, "energy_above_hull_meV_per_atom": 7, "cohesive_energy_eV_per_atom": 3.76, "band_gap_eV": 6.7, "gap_is_direct": true, "least_direct_gap_eV": 6.7, "density_g_per_cm3": 2.94, "volume_Å3_per_atom": 19.71, "magnetic_order": "none", "dimensions_of_bonding": 3, "is_polar": false, "nearest_neighbours_Å": {"K–F": 2.65, "Rb–F": 2.75}, "neighbours": {"Rb": "6 F (2 at 2.75 and 4 at 2.76 Å) [RbF₆ octahedron]", "K1": "6 F at 2.65 Å [KF₆ octahedron]", "K2": "6 F at 2.70 Å [KF₆ octahedron]", "F1": "4 K (2 at 2.65 and 2 at 2.70 Å) and 2 Rb at 2.76 Å", "F2": "5 K (1 at 2.65 and 4 at 2.70 Å) and 1 Rb at 2.75 Å"}, "shortest_distances_of_other_pairs_Å": {"Rb–Rb": 3.82, "K–K": 3.82, "Rb–K": 3.82}, "lowest_mixture_of_other_formulas": [{"formula": "KF", "space_group": "Fm-3m", "share_of_atoms": 0.75, "formation_energy_eV_per_atom": -2.929, "structure_is_from": "the Materials Project"}, {"formula": "RbF", "space_group": "Fm-3m", "share_of_atoms": 0.25, "formation_energy_eV_per_atom": -2.87, "structure_is_from": "the Materials Project"}], "energy_above_that_mixture_meV_per_atom": 7}, "structure": {"cell": {"a": 7.645, "b": 10.805, "c": 3.817}, "sites": [["Rb", "2a", 0, 0, 0], ["K", "2b", 0.5, 0, 0], ["K", "4f", 0.25, 0.25, 0.5], ["F", "4h", 0.2601, 0, 0.5], ["F", "4i", 0, 0.2548, 0]], "relaxed_in": "r²SCAN", "before_relaxation": {"source": "a calculated one from the Alexandria database", "space_group": "Cmmm", "cell": {"a": 7.773, "b": 10.968, "c": 3.887}, "sites": [["Rb", "2a", 0, 0, 0], ["K", "2b", 0.5, 0, 0], ["K", "4f", 0.25, 0.25, 0.5], ["F", "4h", 0.2592, 0, 0.5], ["F", "4i", 0, 0.2539, 0]]}}, "notes_on_the_results": {"notes": ["The relaxed crystal is itself among the listed phases, one from Alexandria.", "No moments survive from a start with parallel spins.", "The band gap is direct, at Γ. The valence bands are as high at the zone-boundary point k = (0, 1, 0.5), to within 0.01 eV. Here k is in the reciprocal axes of the conventional cell."]}, "run_times": {"relaxation_and_ground_state": ["The learned potential PET-MAD, first guess at the structure, which DFT may not use (8 atoms): 17 s on 4 vCPUs (AMD EPYC).", "r²SCAN single point, 2 runs (8 atoms): 13 s (54 k-points, spin-polarised) and 13 s (240 k-points) on 4 vCPUs (Intel Xeon).", "r²SCAN relaxation (8 atoms, 54 k-points, 4 steps): 13 s on 4 vCPUs (Intel Xeon).", "r²SCAN single point with band energies, 3 runs (8 atoms, 54 k-points): from 8 s (bands at 16 k-points) to 21 s (bands at 86 k-points) on 4 vCPUs (Intel Xeon), summing to 39 s.", "Together these used 6.3 vCPU-minutes."]}}